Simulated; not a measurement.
{"formula": "CsCeHgBr6", "space_group": "P312", "property": "refractive index and optical absorption", "method": {"name": "r²SCAN+rVV10 by independent particles, moved to HSE06's gap, without excitons, local fields, phonons or spin–orbit coupling", "program": "dft", "known_error": "We have no test on magnets, and in our tests on 54 other crystals with direct gaps over 1.2 eV, it missed the refractive index measured below the gap by 3% on average."}, "notes": ["Spin–orbit coupling, which is left out, splits a partly filled f shell, and may change the gap and this spectrum markedly.", "The onsets share the error of HSE06's gap. We have no test on such magnets, and in our tests on 44 magnetic insulators of 3d metals HSE06 missed the measured gap by 0.7 eV on average.", "The remaining notes are on the crystal's structure and ground state.", "r²SCAN leaves the 4f electron of trivalent Ce at the Fermi level, which can make an insulator a metal. A partly filled 4f shell has several states in r²SCAN, and a calculation can end in one that is up to 0.1 eV per atom above the lowest.", "Beside the open 4f shell of trivalent Ce, Eu or Yb, the gap in r²SCAN+rVV10 usually opens at the 4f levels, and was 4 to 8 times too narrow in our tests on five oxides.", "r²SCAN+rVV10 can choose the wrong magnetic order, or give one to a crystal that really has none."], "caution": "Some of these results are doubtful; see the notes after them.", "structure": {"cell": {"a": 7.383, "c": 7.826}, "sites": [["Cs", "1a", 0, 0, 0], ["Ce", "1d", "1/3", "2/3", 0.5], ["Hg", "1f", "2/3", "1/3", 0.5], ["Br", "6l", 0.3809, 0.0097, 0.7163]], "relaxed_in": "r²SCAN+rVV10", "starting_structure": "a calculated one from the Alexandria database"}, "values": {"refractive_index_at_long_wavelengths": 1.71, "electronic_permittivity": 2.93, "refractive_index_at_589_nm": 1.74, "refractive_index_at_589_nm_by_polarisation": {"across c": 1.75, "along c": 1.73}, "birefringence_at_long_wavelengths": 0.013, "birefringence_at_589_nm": 0.016, "abbe_number": 35, "onset_of_direct_absorption_at_1_per_μm_eV": 5.22, "onset_above_band_gap_eV": 2.09, "onset_of_direct_absorption_at_10_per_μm_eV": 5.67, "direct_absorption_at_589_nm_per_μm": 0, "efficiency_of_an_ideal_solar_cell_0.5_μm_thick_by_direct_absorption_percent": 0.1}, "ground_state": {"method": "r²SCAN+rVV10", "program": "dft", "energy_above_hull_meV_per_atom": 78, "magnetic_order": "ferromagnetic", "kind_of_order_is_decided_in_this_method": false}, "notes_on_the_results": {"notes": ["Every transition is moved up by 2.35 eV, which makes the least direct gap 3.15 eV, as in HSE06. That is also its band gap, to within 0.02 eV.", "The transition across r²SCAN+rVV10's least direct gap, at Γ, is forbidden or nearly so: its Kane energy 2|p|²/m is under 0.01 eV. The first transition at that point whose mean Kane energy is 1 eV or more lies 2.39 eV higher.", "Direct absorption that is under 1 per μm, but can still matter in a thick piece, begins at the least direct gap of 3.15 eV.", "Some polarisation reaches 1 per μm at 5.18 eV, and at 5.35 eV all of them do, a spread of 0.18 eV. By axis, it is first reached at 5.18 eV across c and 5.35 eV along c.", "Up to 10 eV, the mean ε₂, smoothed by 0.1 eV, has peaks of 2.6 at 6.0 eV, 3.2 at 7.3 eV, 2.8 at 8.2 eV and 5.7 at 9.7 eV.", "Sunlight (AM1.5G) offers 1.2 mA/cm² above the band gap of 3.13 eV, of which a film 500 nm thick on a mirror, with no reflection at its front, absorbs 0.0. With only the radiative loss of a perfect absorber with that gap, a film's efficiency would be 0.1%. That is as uncertain as the absorption near the edge.", "The shift exceeds the gap that it corrects, so the strength of the absorption near the edge is uncertain. Where that absorption is strong, the index is uncertain too, even at long wavelengths. In a magnet one shift for all transitions is crude, and those within an ion's own shell, which colour many such crystals, are missing. If p, d or f levels of Hg form a band edge, spin–orbit coupling mixes them, which can brighten a weak or forbidden transition, though not one that parity forbids, and can shrink the spread between polarisations. r²SCAN+rVV10 misplaces the f levels of Ce, so the transitions from or to them are unreliable.", "The remaining notes are on the crystal's structure and ground state.", "The magnetic order is undecided, since the lowest states are too close to rank with confidence. The spins lie 7.4 Å or more apart and hardly couple, so they would be paramagnetic at all but the lowest temperatures."]}, "run_times": {"this_property": ["HSE06 single point with band energies (9 atoms, 3×3×3 k-mesh, bands at 4 k-points, spin-polarised): 3.1 min on 16 vCPUs (Intel Xeon).", "r²SCAN+rVV10 single point with independent-particle optics, 2 runs (9 atoms, 192 k-points, spin-polarised): 31 s (1 k-point for the optics, 29 empty bands) and 2.4 min (74 empty bands, k·p interpolation between the k-points) on 16 vCPUs (AMD EPYC).", "Together these used 98 vCPU-minutes."]}}